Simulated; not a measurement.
{"formula": "Li4In3RhO8", "space_group": "R-3m", "property": "Bader charges", "method": {"name": "r²SCAN, with Bader's analysis of the density", "program": "our DFT code", "known_error": "In our tests on over 100 crystals, our DFT code's and VASP's mean charges of an element differed by 0.01 e in the median, and by about 0.3 e at most, in perchlorates, where our DFT code's match a calculation with all the electrons."}, "notes": ["Sites are numbered by element in the order of the structure's list, and are given only where an element's atoms differ by 0.05 e or more.", "A Bader charge is not an oxidation state: in a salt it's usually smaller, and in an alloy it also counts how the atoms share the space.", "Our own script averages the atoms' charges, and gives any maximum of the density on a bond between two like atoms of a non-metal or metalloid to those atoms.", "The remaining notes are on the crystal's structure and ground state.", "The gap of an oxide of Zn, Cd, In or tetravalent Sn in r²SCAN is often half the real one."], "structure": {"cell": {"a": 6.264, "c": 14.813}, "sites": [["Li", "3a", 0, 0, 0], ["Li", "9e", 0.5, 0, 0], ["In", "9d", 0.5, 0, 0.5], ["Rh", "3b", 0, 0, 0.5], ["O", "6c", 0, 0, 0.2474], ["O", "18h", 0.1609, 0.8391, 0.579]], "relaxed_in": "r²SCAN", "starting_structure": "a calculated one, made by putting other elements into a structure from the Materials Project or the Crystallography Open Database and relaxing it with the learned potential PET-OMat"}, "values": {"mean_charges_e": {"Li": 0.91, "In": 1.88, "Rh": 1.26, "O": -1.32}, "charges_of_unlike_sites_e": {"O1": -1.38, "O2": -1.3}, "mean_basin_volumes_Å3": {"Li": 3.2, "In": 11.2, "Rh": 12.2, "O": 13.6}}, "ground_state": {"method": "r²SCAN", "program": "our DFT code", "energy_above_hull_meV_per_atom": 26, "magnetic_order": "none"}, "run_times": {"this_property": ["Our DFT code, r²SCAN single point with Bader charges (16 atoms, 6×6×6 k-mesh): 20 s on 4 vCPUs (Intel Xeon)."]}}